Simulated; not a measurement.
{"material": "amorphous SiO₂/largely crystalline HfO₂ with an oxide layer of 75% Cs and 25% Mg", "family": "dipole layers between amorphous silica and largely crystalline hafnia", "design": {"dopant": "Cs", "codopant": "Mg", "share": 25}, "added_cations_1e14_per_cm2": {"Cs": 5.44, "Mg": 1.81}, "method": "Learned potentials made this structure. NEP89 quenched the two films, and PET-MAD relaxed them, and then, with every mass set to 25 u, melted the middle of the stack at 5000 K, held it at 3200 K for 4.5 ps, cooled it to 1400 K in 9 ps and then to 100 K, and relaxed it. r²SCAN at 500 eV (PAW, Γ point, dipole correction) then relaxed it for up to 12 steps, towards 0.12 eV/Å. Atoms tagged 0 stayed where the potentials put them, and those tagged 2 moved as one body. The undoped stacks' and crystalline oxides' values were calculated beforehand in the DFT code, with the same PAW files. A threshold shift is the vacuum step of a blank, which is the same stack with a layer of HfO₂, less this stack's.", "check_against_measurements": "This method missed its check: for six elements, differences between mean shifts were 0.32 V off, where 0.25 was allowed and predicting no change gives 0.44. That supports a large change's direction, and not its size. The other quantities are unchecked. No measured shift was compared for Cs.", "limits": "There is no silicon channel, gate metal or fixed charge, and the layer was put at the interface by hand. The potentials have no explicit long-range electrostatics. PET-MAD's energies favour large dipoles more than r²SCAN's do, so it probably exaggerates differences between layers. The slab's free faces can set its gap. The melt's height is fixed by an assumed volume for each oxide, which the added thickness mostly repeats.", "note": "This is one small glass. Its step scatters from glass to glass by 0.6 to 1.2 V, depending on the layer, so only the mean of many is a prediction. A state's shares are as the DFT code divides it among the atoms, and another division would give other shares.", "zero_of_the_shifts": "The blank only adds HfO₂ to HfO₂, which should shift nothing, yet its vacuum step lies 0.26 ± 0.05 V from that of the stack with no layer, for an unknown cause. So the zero of these shifts is unsure by about that much, and those from the blank were mostly more negative than the measured ones.", "threshold_shift_of_all_cells_V": {"mean": -1.752, "standard_error": 0.116, "cells": 122, "mean_from_the_stack_with_no_layer": -1.481}, "r2SCAN": {"vacuum_step_hafnia_less_silica_eV": 0.337, "slab_gap_eV": 3.43, "highest_filled_state_shares": {"Si": 0.0, "O": 0.94, "Hf": 0.04, "Cs": 0.0, "Mg": 0.02}, "lowest_empty_state_shares": {"Si": 0.12, "O": 0.57, "Hf": 0.01, "Cs": 0.22, "Mg": 0.08}, "threshold_shift_V": -1.71, "largest_force_left_eV_per_angstrom": 0.101, "dopants": {"Cs": {"effective_coordination_number": 5.48, "oxygen_bond_angstrom": 3.14, "share_of_its_oxygens_on_Si": 0.75, "share_of_its_oxygens_on_Hf": 0.39}, "Mg": {"effective_coordination_number": 4.65, "oxygen_bond_angstrom": 2.026, "share_of_its_oxygens_on_Si": 0.4, "share_of_its_oxygens_on_Hf": 0.6}}, "Si_O_Si_bridges": 43, "oxygens_on_one_Si": 10, "O_O_bonds": 0}, "structure_from_the_learned_potentials": {"cell_angstrom": [10.5, 10.5, 30.0], "elements": "Si Si Si O Si O Si O O O O Si Si Si Si O O Si O Si Si O O Si O Si O O Si O O Si O Si O Si Si O Si Si Si O O O O O O O O Si O O O O Si O O O O O O O O O O O O O O O O O O Hf Hf O O O O O O O O O Hf O O O O O O O O Hf O O O Hf O Hf O O Hf O Hf Hf Hf O O O Hf O O Hf Hf O O Hf O O Hf Hf O O O Hf Hf O O Hf Hf O Hf O O O O Hf Hf O O Hf O O Cs Cs Mg O O Cs Cs Cs Cs O O Mg O", "tags": "1011110001110111010111011010011010000100011100000101010010010000010101112111121121112221222121112212112211222222221122221121211112112121121212211111111111111", "positions_angstrom": [[2.216, 6.527, 11.54], [4.583, 10.281, 6.238], [6.187, 5.762, 11.12], [0.411, 1.038, 11.636], [9.854, 10.468, 10.86], [8.478, 3.818, 10.134], [7.96, 3.932, 8.624], [3.571, 0.845, 5.48], [2.392, 4.998, 7.742], [2.456, 2.601, 13.265], [6.223, 6.798, 9.839], [1.433, 6.899, 17.277], [2.43, 1.911, 5.997], [9.684, 1.327, 12.888], [4.924, 2.998, 10.565], [3.07, 0.709, 9.99], [4.439, 0.126, 7.841], [2.979, 3.905, 12.53], [9.932, 1.533, 7.496], [9.801, 6.744, 12.184], [8.657, 4.112, 11.695], [5.607, 6.757, 12.235], [4.771, 2.489, 9.019], [4.476, 6.415, 13.329], [5.32, 4.579, 10.505], [3.667, 1.329, 8.642], [2.917, 6.526, 10.045], [2.744, 3.464, 5.569], [8.448, 7.494, 6.795], [0.527, 8.247, 17.173], [3.193, 7.198, 12.678], [3.612, 7.319, 6.525], [9.851, 5.093, 12.117], [7.721, 10.218, 6.056], [0.664, 5.128, 5.876], [2.115, 6.365, 8.574], [6.062, 6.389, 8.264], [8.856, 2.7, 12.494], [2.249, 4.91, 6.117], [8.604, 1.15, 8.35], [9.87, 1.815, 5.892], [1.925, 5.038, 12.092], [10.45, 9.2, 10.073], [0.829, 7.308, 11.78], [9.361, 3.34, 5.555], [0.924, 1.578, 5.428], [7.606, 2.42, 8.165], [9.434, 7.773, 8.073], [8.337, 8.736, 5.754], [10.025, 7.664, 9.549], [4.711, 6.505, 7.403], [3.348, 3.243, 11.064], [7.852, 10.403, 7.669], [5.711, 2.118, 11.594], [9.651, 4.77, 6.299], [9.295, 4.494, 7.871], [0.636, 6.528, 9.219], [6.132, 10.405, 5.711], [3.072, 6.178, 5.469], [9.346, 7.348, 13.542], [4.128, 8.732, 5.939], [7.008, 7.414, 7.489], [8.808, 6.131, 5.964], [6.715, 4.896, 8.253], [2.352, 7.602, 7.535], [4.978, 6.901, 14.737], [8.712, 0.802, 5.313], [4.156, 4.773, 13.316], [2.51, 1.845, 7.624], [8.937, 0.828, 9.864], [8.944, 10.445, 12.236], [7.322, 4.99, 12.034], [8.622, 1.643, 24.614], [3.21, 6.886, 20.522], [8.251, 10.424, 20.501], [1.626, 10.477, 19.001], [4.299, 3.289, 18.974], [8.592, 3.394, 22.659], [9.723, 5.085, 21.014], [9.666, 3.336, 19.029], [0.937, 8.629, 24.687], [4.505, 8.627, 20.967], [4.505, 5.112, 20.932], [9.736, 6.864, 19.095], [4.746, 5.131, 23.143], [8.626, 8.635, 24.623], [8.589, 10.382, 22.667], [2.765, 6.986, 16.38], [5.866, 3.384, 22.847], [3.376, 1.636, 24.626], [8.595, 6.893, 22.658], [4.404, 1.633, 21.051], [0.622, 6.887, 22.858], [3.082, 3.332, 20.546], [5.72, 5.263, 17.112], [7.238, 5.33, 20.261], [3.378, 8.626, 24.614], [7.336, 6.884, 24.24], [1.624, 3.271, 18.996], [10.002, 5.139, 23.145], [1.974, 5.165, 20.668], [5.944, 8.397, 17.204], [7.33, 3.389, 24.24], [3.343, 6.865, 22.666], [8.48, 6.878, 20.609], [3.082, 10.426, 20.553], [10.002, 8.634, 23.156], [3.336, 10.388, 22.669], [3.337, 3.375, 22.66], [3.376, 5.122, 24.62], [10.003, 1.637, 23.152], [0.935, 1.637, 24.682], [0.933, 5.137, 24.678], [7.334, 10.386, 24.248], [5.651, 8.95, 19.144], [6.906, 0.022, 18.954], [0.614, 3.387, 22.861], [2.087, 10.382, 24.257], [6.187, 8.632, 24.671], [0.615, 10.384, 22.874], [0.457, 5.011, 19.304], [5.62, 4.764, 19.081], [6.181, 5.135, 24.669], [9.653, 10.436, 19.008], [8.623, 5.143, 24.61], [4.758, 6.916, 16.747], [8.231, 3.346, 20.473], [1.893, 1.63, 20.918], [7.242, 1.631, 20.906], [2.086, 6.878, 24.25], [0.477, 8.749, 19.3], [1.98, 8.607, 20.702], [4.745, 1.636, 23.149], [9.743, 8.69, 21.001], [6.183, 1.642, 24.672], [9.712, 1.622, 21.031], [7.241, 8.454, 20.361], [4.754, 8.63, 23.147], [0.477, 1.624, 19.498], [5.861, 10.386, 22.863], [4.344, 10.436, 19.013], [2.086, 3.383, 24.248], [5.868, 6.881, 22.849], [1.834, 6.936, 18.886], [6.195, 2.834, 14.343], [5.927, 9.786, 10.674], [2.307, 1.575, 11.484], [6.869, 3.209, 18.939], [0.683, 5.46, 17.207], [1.623, 2.893, 16.017], [1.228, 9.016, 14.354], [8.533, 6.098, 16.03], [8.353, 10.067, 16.387], [4.574, 6.899, 18.918], [10.085, 1.22, 14.382], [5.708, 1.615, 19.496], [9.035, 7.161, 10.74]]}, "structure_after_r2SCAN": {"cell_angstrom": [10.5, 10.5, 30.0], "elements": "Si Si Si O Si O Si O O O O Si Si Si Si O O Si O Si Si O O Si O Si O O Si O O Si O Si O Si Si O Si Si Si O O O O O O O O Si O O O O Si O O O O O O O O O O O O O O O O O O Hf Hf O O O O O O O O O Hf O O O O O O O O Hf O O O Hf O Hf O O Hf O Hf Hf Hf O O O Hf O O Hf Hf O O Hf O O Hf Hf O O O Hf Hf O O Hf Hf O Hf O O O O Hf Hf O O Hf O O Cs Cs Mg O O Cs Cs Cs Cs O O Mg O", "tags": "1011110001110111010111011010011010000100011100000101010010010000010101112111121121112221222121112212112211222222221122221121211112112121121212211111111111111", "positions_angstrom": [[2.097, 6.469, 11.517], [4.583, 10.281, 6.238], [6.084, 5.735, 11.136], [0.312, 0.937, 11.699], [9.762, 10.412, 10.884], [8.464, 3.818, 10.135], [7.96, 3.932, 8.624], [3.571, 0.845, 5.48], [2.392, 4.998, 7.742], [2.274, 2.534, 13.216], [6.157, 6.779, 9.851], [0.821, 6.495, 17.201], [2.43, 1.911, 5.997], [9.532, 1.249, 12.917], [4.874, 2.978, 10.578], [3.045, 0.688, 9.968], [4.439, 0.126, 7.841], [2.833, 3.827, 12.49], [9.932, 1.533, 7.496], [9.666, 6.697, 12.164], [8.563, 4.064, 11.714], [5.477, 6.685, 12.279], [4.771, 2.489, 9.019], [4.302, 6.328, 13.332], [5.216, 4.568, 10.493], [3.667, 1.329, 8.642], [2.868, 6.535, 10.049], [2.744, 3.464, 5.569], [8.448, 7.494, 6.795], [-0.086, 7.841, 17.073], [3.037, 7.124, 12.678], [3.612, 7.319, 6.525], [9.733, 5.049, 12.191], [7.721, 10.218, 6.056], [0.664, 5.128, 5.876], [2.115, 6.365, 8.574], [6.062, 6.389, 8.264], [8.756, 2.641, 12.484], [2.249, 4.91, 6.117], [8.604, 1.15, 8.35], [9.87, 1.815, 5.892], [1.808, 4.947, 11.955], [10.355, 9.14, 10.109], [0.7, 7.235, 11.747], [9.361, 3.34, 5.555], [0.924, 1.578, 5.428], [7.606, 2.42, 8.165], [9.434, 7.773, 8.073], [8.337, 8.736, 5.754], [9.991, 7.604, 9.558], [4.711, 6.505, 7.403], [3.293, 3.149, 11.059], [7.852, 10.403, 7.669], [5.694, 2.112, 11.591], [9.651, 4.77, 6.299], [9.295, 4.494, 7.871], [0.616, 6.492, 9.18], [6.132, 10.405, 5.711], [3.072, 6.178, 5.469], [9.129, 7.377, 13.453], [4.128, 8.732, 5.939], [7.008, 7.414, 7.489], [8.808, 6.131, 5.964], [6.715, 4.896, 8.253], [2.352, 7.602, 7.535], [4.687, 6.767, 14.784], [8.712, 0.802, 5.313], [4.001, 4.69, 13.274], [2.51, 1.845, 7.624], [8.934, 0.82, 9.855], [8.779, 10.401, 12.2], [7.219, 4.939, 12.021], [7.909, 1.237, 24.551], [2.52, 6.485, 20.463], [7.572, 10.028, 20.46], [0.94, 10.07, 18.922], [3.579, 2.923, 18.869], [7.879, 2.988, 22.596], [9.027, 4.691, 20.937], [8.958, 2.935, 18.963], [0.224, 8.223, 24.624], [3.802, 8.226, 20.899], [3.8, 4.7, 20.858], [9.049, 6.467, 19.003], [4.033, 4.725, 23.081], [7.912, 8.23, 24.56], [7.876, 9.977, 22.604], [2.182, 6.542, 16.319], [5.153, 2.979, 22.784], [2.663, 1.23, 24.563], [7.882, 6.488, 22.595], [3.699, 1.243, 20.972], [-0.091, 6.482, 22.795], [2.38, 2.935, 20.476], [5.086, 4.848, 17.038], [6.546, 4.949, 20.195], [2.665, 8.221, 24.551], [6.623, 6.479, 24.177], [0.923, 2.87, 18.924], [9.289, 4.734, 23.082], [1.266, 4.776, 20.581], [5.355, 8.022, 17.211], [6.618, 2.983, 24.177], [2.63, 6.459, 22.603], [7.804, 6.482, 20.549], [2.383, 10.024, 20.482], [9.289, 8.228, 23.094], [2.624, 9.982, 22.606], [2.624, 2.97, 22.597], [2.663, 4.716, 24.557], [9.29, 1.231, 23.089], [0.222, 1.232, 24.619], [0.22, 4.731, 24.615], [6.62, 9.981, 24.185], [4.982, 8.563, 19.122], [6.221, -0.354, 18.92], [-0.099, 2.981, 22.798], [1.374, 9.977, 24.194], [5.474, 8.226, 24.608], [-0.098, 9.978, 22.811], [-0.245, 4.603, 19.224], [4.936, 4.373, 19.035], [5.468, 4.73, 24.606], [8.966, 10.016, 18.943], [7.91, 4.738, 24.548], [4.18, 6.538, 16.742], [7.542, 2.949, 20.432], [1.192, 1.227, 20.833], [6.555, 1.232, 20.874], [1.372, 6.473, 24.188], [-0.199, 8.339, 19.233], [1.278, 8.198, 20.638], [4.032, 1.23, 23.087], [9.061, 8.274, 20.928], [5.47, 1.236, 24.61], [9.018, 1.216, 20.955], [6.563, 8.062, 20.318], [4.041, 8.225, 23.084], [-0.22, 1.219, 19.424], [5.148, 9.98, 22.8], [3.65, 10.029, 18.939], [1.373, 2.977, 24.186], [5.155, 6.475, 22.786], [1.186, 6.553, 18.807], [6.063, 2.81, 14.419], [5.896, 9.763, 10.775], [2.204, 1.495, 11.465], [6.159, 2.806, 18.928], [0.053, 5.065, 17.124], [1.765, 2.811, 16.17], [0.939, 8.94, 14.555], [8.005, 6.067, 15.938], [7.689, 9.911, 16.39], [3.918, 6.491, 18.857], [9.851, 1.099, 14.421], [5.029, 1.212, 19.482], [8.951, 7.038, 10.67]]}, "run_times": ["melt and quench of 2 cells with the learned potential PET-MAD, 64 runs (157 atoms): 2,923 to 5,324 s each on 4 vCPUs (AMD EPYC, Intel Xeon).", "r²SCAN relaxation, 126 runs (157 atoms): 111 to 1,093 s each on 16 vCPUs (AMD EPYC, Intel Xeon).", "HSE06 single point, 4 runs (157 atoms): 379 to 848 s each on 16 vCPUs (AMD EPYC, Intel Xeon)."]}